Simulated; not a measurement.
{"reaction": "Mo(O)Me4 → Mo(O)Me3 + Me", "what": "Loss of Me from tetramethyloxomolybdenum as a radical, in the gas", "ligands": {"Me": "methyl"}, "about": "Each species is calculated as one uncharged molecule in vacuum, in its lowest form found, whatever its form in a real solid, liquid or vapour. Molecules are chosen to fill series, and some have never been made.", "series": ["Loss of X from Mo(O)X4 as a radical, in the gas"], "method": {"program": "The DFT code, in Gaussian basis sets, with all electrons and scalar relativity (X2C).", "structures": "Shapes, conformers and spins were searched with the learned potential OrbMol-v2. The lowest few of each spin were then relaxed in PBE0-D3(BJ), which also gave the harmonic vibrations. That used x2c-TZVPPall on C and H, and the energies' basis on other atoms.", "energies": "Single points on those structures, each with a search for lower electronic states, in x2c-TZVPPall (quadruple zeta from K on) with added diffuse functions, and with no counterpoise correction. Open shells are unrestricted, and so is a singlet where that lowers it. Each species has the spin that is lowest in ωB97M-V, which is the main method. ωB97M(2) is a double hybrid. Its second-order term can fail badly for a partly filled d shell, above all in the first row.", "CCSD(T)": "On restricted Hartree–Fock orbitals, in x2c-TZVPPall, plus MP2's change on going to x2c-QZVPPall with added diffuse functions. Hf to Hg instead have cc-pwCVTZ-PP and cc-pwCVQZ-PP, with core potentials. The valence is correlated, with any shells just under it, and the rest is frozen. It isn't extrapolated to a complete basis.", "thermal_terms": "An ideal gas at 1 bar, of rigid rotors with PBE0-D3(BJ)'s unscaled harmonic vibrations. The entropy of modes under about 100 cm⁻¹ is damped by Grimme's formula. Only one conformer counts, so entropies and free energies of floppy molecules are rough. All the methods share these terms, and the spin–orbit shift.", "charges_and_bond_orders": "Intrinsic charges and spin populations come from the DFT code's own form of intrinsic atomic orbitals, and bond orders are Wiberg–Mayer indices in similar orbitals.", "spin_orbit_coupling": "Its shift is that of self-consistent two-component PBE0, in a triple-zeta basis with spin–orbit core potentials on heavy atoms. A light degenerate radical has its first-order lowering instead, and a free F, Cl or Br atom has its hydride's shift plus that lowering (an atom's from the DFT code's built-in PBE atom)."}, "check_against_measurements": "On 30 measured transition metals' bond enthalpies (nearly all to F, Cl or methyl, and none of them to Zr or Hf), ωB97M-V is off by a mean of 18 kJ/mol (4.8%), and passes the marks that were set beforehand. Its changes between like molecules are 23% off, and 47 of the 49 clear ones have the right sign. The other methods' mean errors are PBE0-D3(BJ) 3.7%, r²SCAN-D4 6.2%, ωB97M(2) 5.3%, CCSD(T) 3.8% on 25. CCSD(T)'s leaves out 1 case with a free Cu atom or opposed spins, withheld by a rule made after this check showed that such values can be far off.", "check_of_the_search": "Of 139 random reactions that were searched again, with 2.5 times the effort and other random starts, 0 of 263 species and 2 of 32 saddles came out over 4 kJ/mol lower. The largest fall in a barrier was 41 kJ/mol (13%). The reaction enthalpies moved by a mean of 0.1 kJ/mol (0.04%). That leaves out 1 whose repeat hadn't ended.", "products_less_reactants": {"enthalpy_at_298_K_kJ_per_mol": {"ωB97M-V": 131.0, "PBE0-D3(BJ)": 130.3, "r²SCAN-D4": 130.3, "ωB97M(2)": 149.1, "CCSD(T)": 146.7}, "agreement": "The 5 values agree on its sign. They span 19 kJ/mol, or 14% of ωB97M-V's.", "its_parts_kJ_per_mol": {"ωB97M-V electronic energy": 148.1, "spin–orbit shift": -0.1, "PBE0-D3(BJ) zero-point energy": -24.1, "heating to 298 K": 7.1}, "PBE0-D3(BJ)_entropy_at_298_K_J_per_mol_K": 180, "ωB97M-V_Gibbs_energy_at_1_bar_kJ_per_mol": {"298 K": 77, "500 K": 41, "700 K": 5}, "D3(BJ)_dispersion's_part_of_PBE0's_value_kJ_per_mol": 12.2}, "the_broken_bond_in_PBE0-D3(BJ)": {"ligand": "Me", "distances_Å": {"Mo–C": 2.195}, "bond_order": 0.76, "relaxed_force_constant_N_per_m": 180, "ligand's_intrinsic_charge_e": -0.27, "ligand's_Bader_charge_e": -0.32, "electronic_energy_to_part_the_unrelaxed_fragments_kJ_per_mol": 254, "their_relaxation_afterwards_kJ_per_mol": {"the rest": -71, "the ligand": -35}}, "ceilings_on_the_rate": {"method": "A rough ceiling, as no path was searched: the equilibrium constant, times the rate at which the two products would rejoin if every collision of hard spheres 5 Å across did so, and at most kT/h. A barrier to rejoining, a change of spin or the need to line up makes the real rate lower, perhaps by powers of ten. It's the forward rate alone, in the high-pressure limit, so a small molecule at a reactor's pressure can be far slower, and a surface far faster. The rates aren't checked against measurements, and an error of 10 kJ/mol changes one 8-fold at 300 °C. The methods share their entropies, whose error can be tenfold too, and isn't in the spread.", "200 °C": {"log10_of_the_rate_per_s": {"ωB97M-V": 5.0, "PBE0-D3(BJ)": 5.1, "r²SCAN-D4": 5.1, "ωB97M(2)": 3.0, "CCSD(T)": 3.2}, "spread_across_methods_in_powers_of_ten": 2.1, "in_ωB97M-V": {"set_by": "the products' parting", "ΔH_kJ_per_mol": 132, "log10_of_the_prefactor_of_exp(−ΔH/RT)_per_s": 19.5}}, "300 °C": {"log10_of_the_rate_per_s": {"ωB97M-V": 7.5, "PBE0-D3(BJ)": 7.5, "r²SCAN-D4": 7.5, "ωB97M(2)": 5.8, "CCSD(T)": 6.0}, "spread_across_methods_in_powers_of_ten": 1.7, "in_ωB97M-V": {"set_by": "the products' parting", "ΔH_kJ_per_mol": 131, "log10_of_the_prefactor_of_exp(−ΔH/RT)_per_s": 19.5}}, "400 °C": {"log10_of_the_rate_per_s": {"ωB97M-V": 9.2, "PBE0-D3(BJ)": 9.3, "r²SCAN-D4": 9.3, "ωB97M(2)": 7.8, "CCSD(T)": 8.0}, "spread_across_methods_in_powers_of_ten": 1.5, "in_ωB97M-V": {"set_by": "the products' parting", "ΔH_kJ_per_mol": 131, "log10_of_the_prefactor_of_exp(−ΔH/RT)_per_s": 19.4}}}, "species": [{"species": "Mo(O)Me4", "name": "tetramethyloxomolybdenum", "formula": "C4H12MoO", "spin": "singlet", "starts_relaxed": {"by the learned potential": 16, "by DFT, until clearly higher": 1}, "in_PBE0-D3(BJ)": {"bonds_to_the_centre": [{"ligand": "O", "count": 1, "distances_Å": {"Mo–O": 1.658}, "bond_order": 1.97, "relaxed_force_constant_N_per_m": 870, "ligand's_intrinsic_charge_e": -0.48}, {"ligand": "Me", "count": 3, "distances_Å": {"Mo–C": 2.117}, "bond_order": 0.89, "relaxed_force_constant_N_per_m": 180, "ligand's_intrinsic_charge_e": -0.2}, {"ligand": "Me", "count": 1, "distances_Å": {"Mo–C": 2.195}, "bond_order": 0.76, "relaxed_force_constant_N_per_m": 180, "ligand's_intrinsic_charge_e": -0.27}], "angles_degrees": {"C–Mo–C": [73, 98, 102, 122, 146], "C–Mo–O": [96, 97, 118, 120]}, "centre's_charge_e": {"intrinsic": 1.48, "Bader": 2.09}, "dipole_moment_D": 2.11, "highest_filled_level_eV": -7.27, "orbital_gap_eV": 4.59, "zero_point_energy_kJ_per_mol": 384.2, "entropy_at_298_K_J_per_mol_K": 417, "strongest_harmonic_infrared_bands_[cm⁻¹,km/mol]": [[498, 117], [541, 25], [1055, 174], [1409, 24], [3121, 38]], "atoms_Å": "Mo 0.000 0.000 0.000; O -1.121 1.221 -0.059; C -1.271 -1.520 -0.745; H -0.753 -2.465 -0.903; H -1.834 -1.255 -1.636; H -1.962 -1.600 0.109; C 1.706 1.190 -0.366; H 1.628 1.883 -1.200; H 1.709 1.760 0.576; H 2.620 0.603 -0.459; C 0.875 -0.696 -1.888; H 1.494 0.025 -2.418; H 1.537 -1.495 -1.522; H 0.174 -1.146 -2.588; C 0.487 -0.904 1.849; H -0.396 -1.041 2.478; H 0.967 -1.874 1.689; H 1.188 -0.259 2.391"}}, {"species": "Mo(O)Me3", "name": "trimethyloxomolybdenum", "formula": "C3H9MoO", "spin": "doublet", "⟨S²⟩_in_ωB97M-V": 0.756, "starts_relaxed": {"by the learned potential": 16, "by DFT, until clearly higher": 1}, "in_PBE0-D3(BJ)": {"bonds_to_the_centre": [{"ligand": "O", "count": 1, "distances_Å": {"Mo–O": 1.661}, "bond_order": 2.0, "relaxed_force_constant_N_per_m": 855, "ligand's_intrinsic_charge_e": -0.5}, {"ligand": "Me", "count": 2, "distances_Å": {"Mo–C": 2.11}, "bond_order": 0.83, "relaxed_force_constant_N_per_m": 212, "ligand's_intrinsic_charge_e": -0.34}, {"ligand": "Me", "count": 1, "distances_Å": {"Mo–C": 2.094}, "bond_order": 0.94, "relaxed_force_constant_N_per_m": 223, "ligand's_intrinsic_charge_e": -0.23}], "angles_degrees": {"C–Mo–C": [101, 116], "C–Mo–O": [100, 117]}, "centre's_charge_e": {"intrinsic": 1.41, "Bader": 1.97}, "centre's_intrinsic_spin_population": 1.0, "dipole_moment_D": 2.25, "highest_filled_level_eV": -5.97, "orbital_gap_eV": 3.67, "zero_point_energy_kJ_per_mol": 281.9, "entropy_at_298_K_J_per_mol_K": 403, "strongest_harmonic_infrared_bands_[cm⁻¹,km/mol]": [[469, 28], [521, 28], [581, 53], [651, 24], [1043, 200]], "atoms_Å": "Mo 0.000 0.000 0.000; O 1.488 0.734 0.082; C -1.245 0.174 1.694; H -0.670 0.364 2.603; H -1.915 1.031 1.538; H -1.860 -0.718 1.846; C -0.965 0.009 -1.876; H -1.585 -0.881 -2.019; H -1.615 0.894 -1.929; H -0.248 0.075 -2.698; C 0.572 -2.010 0.136; H 1.074 -2.226 1.081; H 1.214 -2.306 -0.696; H -0.360 -2.584 0.088"}}, {"species": "Me", "name": "methyl radical", "formula": "CH3", "smiles": "[CH3]", "spin": "doublet", "⟨S²⟩_in_ωB97M-V": 0.753}], "run_times": ["search over shapes, conformers and spins, with the learned potential OrbMol-v2, 3 runs (4 to 18 atoms): 14 to 84 s each on 4 vCPUs (AMD EPYC).", "PBE0-D3(BJ) relaxations and vibrations, in the DFT code (18 atoms): 178 s on 8 vCPUs (AMD EPYC).", "single points in four functionals, with PBE0's charges and bond orders, in the DFT code (18 atoms): 81 s on 8 vCPUs (AMD EPYC).", "PBE0-D3(BJ) relaxations and vibrations, in the DFT code, 2 runs (4 to 14 atoms): 14 to 238 s each on 4 vCPUs (AMD EPYC, Intel Xeon).", "single points in four functionals, with PBE0's charges and bond orders, in the DFT code, 2 runs (4 to 14 atoms): 15 to 135 s each on 4 vCPUs (AMD EPYC).", "PBE0 single points without and with spin–orbit coupling, in the DFT code, 3 runs (4 to 18 atoms): 3 to 49 s each on 4 vCPUs (AMD EPYC).", "CCSD(T) in a triple-zeta basis, and MP2 in a quadruple-zeta one, in the DFT code, 2 runs (14 to 18 atoms): 195 to 418 s each on 16 vCPUs (AMD EPYC).", "CCSD(T) in a triple-zeta basis, and MP2 in a quadruple-zeta one, in the DFT code (4 atoms): 4 s on 4 vCPUs (AMD EPYC).", "PBE0-D3(BJ) single points of the two unrelaxed fragments, in the DFT code (14 atoms): 12 s on 4 vCPUs (AMD EPYC)."]}